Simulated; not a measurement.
{"material": "Pb(111) on YOF(0001) (rhombohedral oxyfluoride structure)", "family": "metal films on oxides and halides", "design": {"metal": "Pb(111)", "substrate": "YOF(0001)"}, "interface": "Pb(111) on YOF(0001) (rhombohedral oxyfluoride structure)", "metal_structure": "fcc", "model": "A clean film on a clean face, at 0 K. It is strained to a common cell with at least six of its atoms to a layer, and never to a smaller one or a multiple of that, even where the two lattices match, so it usually meets the face at many different sites. The work of adhesion is the work to part them, or twice the metal's surface energy if that is less. The contact angle follows from it by the Young–Dupré equation.", "method": "r²SCAN+rVV10 with PAW, in the DFT code. The learned potential PET-MAD searched for the face's reconstruction and the film's placing, and DFT relaxed the lowest that it found, with the ceramic's lower half held and the film's outer layers rigid. There is no dipole correction. The metal's surface energy is for the film's own strain, by r²SCAN+rVV10, with its own PAW datasets and a smooth cutoff centred on 330 eV. The crystal was strained in the plane as the film is, and its planes' spacing was relaxed. A slab of eight such planes, with one cell in the plane and so no room to reconstruct, was relaxed, and counted from that crystal. With no strain that method gives 0.45 J/m², against 0.47 at 450 eV in the DFT code. Each material's crystal and the ceramic's surface energy were calculated once beforehand, and aren't among this design's timed runs. The crystals are from the DFT code, and a surface energy whose method isn't given above is from the DFT code.", "check_against_measurements": {"summary": "The work of adhesion was compared with published wetting, mostly read at second hand (Harding 1970, Ogino 1973, Li 1992, Gladkikh 2015, and others). Nearly all is of liquid drops, whose works were divided by 0.78, the median ratio of the liquids' measured tensions to the calculated surface energies. On 46 pairs, changes were 0.73 J/m² off, against 0.84 for predicting none, but changes of substrate alone were no better than predicting none, and Fe, Co and Ni on silica came out about 1 J/m² too low. So the least change is supported only for a change of metal. A single contact angle, fitted to all pairs, does better, at 0.60. Pairs that reacted in the laboratory were left out, though some are allowed here, such as Ti on MgO. The angle was not scored, and the height and the barrier are unchecked. Three pairs that were found later, on Y₂O₃ and BaTiO₃, were missed by 0.4 to 0.6 J/m², and leave those figures nearly as they are. Only 16 of the listed crystals were compared, so the rest are unchecked, as are films of Sb, Bi and compounds.", "properties": {"work of adhesion": {"bar": "missed, with an error in a change of 0.73 J/m² where at most 0.45 was allowed, and 73% of signs right where 80% were needed", "least_change_taken_as_resolved": "0.8 J/m²"}}, "failed": {"a work of adhesion's change between two substrates": "an error in a change of 0.68 J/m², against a bar of 0.45 and 0.60 for predicting no change"}}, "caution": "Some of these results are doubtful; see the notes after them.", "work_of_adhesion_J_per_m2": 0.33, "work_to_part_J_per_m2": 0.33, "work_to_part_before_sides_relax_J_per_m2": 0.33, "work_to_part_by_PET_MAD_J_per_m2": 0.22, "given_back_as_sides_relax_J_per_m2": {"film": 0.0, "ceramic": 0.0}, "contact_angle_degrees": 104, "metal_surface_energy_J_per_m2": 0.44, "ceramic_surface_energy_mean_of_both_faces_J_per_m2": 0.68, "first_layer_above_highest_ceramic_atom_angstrom": 3.0, "first_layer_to_nearest_ceramic_atom": {"Pb–F": {"least_angstrom": 3.06, "mean_angstrom": 3.32, "film_atoms": 9, "film_atoms_near_the_least": 5, "near_means_within_angstrom": 0.35}, "Pb–Y": {"least_angstrom": 4.11, "mean_angstrom": 4.29, "film_atoms": 9, "film_atoms_near_the_least": 9, "near_means_within_angstrom": 0.35}, "Pb–O": {"least_angstrom": 4.66, "mean_angstrom": 4.83, "film_atoms": 9, "film_atoms_near_the_least": 9, "near_means_within_angstrom": 0.35}}, "in_the_top_angstrom_of_a_cell_of_the_bare_face": "1 F", "area_angstrom2": 86.9, "film_principal_strains": [-0.0468, -0.0468], "angle_as_laid_between_film_shortest_in_plane_bond_and_face_shortest_repeat_degrees": 19.1, "k_mesh": [3, 3, 1], "electron_barrier_with_HSE06_edges_eV": 2.79, "ceramic_HSE06_gap_on_its_mesh_eV": 6.66, "barrier_range_over_the_middle_atoms_eV": 0.09, "barrier_definition": "The bulk's HSE06 conduction edge, lined up on the electrostatic potential at the slab's middle atoms, less the slab's r²SCAN+rVV10 Fermi level. The range is the span of those atoms' line-ups. That span is between single sites of a thin, relaxed slab, and isn't the mean's error. In 173 test designs the innermost atoms alone moved the mean by at most about 0.25 eV.", "crystals": ["YOF is indexed in R-3m, with a = 3.786 Å, c = 18.834 Å, as DFT relaxed it. It started from the Crystallography Open Database's entry 2106385, which PET-MAD relaxed first."], "structure_relaxed_by_PET_MAD": {"cell_angstrom": [[-1.893, 9.836, 0.0], [-7.572, -6.558, 0.0], [0.0, 0.0, 34.313]], "elements": ["F", "F", "F", "F", "F", "F", "F", "Y", "Y", "Y", "Y", "Y", "Y", "Y", "O", "O", "O", "O", "O", "O", "O", "O", "O", "O", "O", "O", "O", "O", "Y", "Y", "Y", "Y", "Y", "Y", "Y", "F", "F", "F", "F", "F", "F", "F", "F", "F", "F", "F", "F", "F", "F", "Y", "Y", "Y", "Y", "Y", "Y", "Y", "O", "O", "O", "O", "O", "O", "O", "O", "O", "O", "O", "O", "O", "O", "Y", "Y", "Y", "Y", "Y", "Y", "Y", "F", "F", "F", "F", "F", "F", "F", "Pb", "Pb", "Pb", "Pb", "Pb", "Pb", "Pb", "Pb", "Pb", "Pb", "Pb", "Pb", "Pb", "Pb", "Pb", "Pb", "Pb", "Pb", "Pb", "Pb", "Pb", "Pb", "Pb", "Pb", "Pb", "Pb", "Pb", "Pb", "Pb", "Pb", "Pb", "Pb", "Pb", "Pb", "Pb", "Pb"], "positions_angstrom": [[-7.573, -0.001, 5.5], [-5.68, 3.278, 5.5], [-3.787, 6.556, 5.5], [-5.68, -3.28, 5.5], [-3.787, -0.001, 5.5], [-1.894, 3.278, 5.5], [-1.894, 9.835, 5.5], [-5.68, 1.092, 6.562], [-3.786, 4.37, 6.562], [-1.894, 7.649, 6.562], [-3.786, -2.187, 6.562], [-1.894, 1.092, 6.562], [-7.572, -2.187, 6.562], [-7.572, 4.37, 6.562], [-3.787, 2.185, 7.126], [-1.894, 5.464, 7.126], [-7.573, 2.185, 7.126], [-1.894, -1.094, 7.126], [-7.573, -4.373, 7.126], [-5.68, -1.094, 7.126], [-5.68, 5.464, 7.126], [-5.679, 1.092, 8.813], [-3.786, 4.371, 8.813], [-1.893, 7.65, 8.813], [-3.786, -2.187, 8.813], [-1.893, 1.092, 8.813], [-7.572, -2.187, 8.813], [-7.572, 4.371, 8.813], [-3.786, 2.185, 9.375], [-1.893, 5.464, 9.375], [-7.572, 2.185, 9.375], [-1.893, -1.094, 9.375], [-7.572, -4.372, 9.375], [-5.679, -1.094, 9.375], [-5.679, 5.464, 9.375], [-7.572, 0.0, 10.426], [-5.679, 3.279, 10.426], [-3.786, 6.558, 10.426], [-5.679, -3.279, 10.426], [-3.786, 0.0, 10.426], [-1.893, 3.279, 10.426], [0.0, 0.0, 10.426], [-3.787, 2.189, 11.835], [-1.894, 5.466, 11.832], [-7.571, 2.189, 11.834], [-1.894, -1.092, 11.835], [-7.572, -4.372, 11.834], [-5.681, -1.093, 11.834], [-5.683, 5.466, 11.835], [-7.573, -0.001, 12.849], [-5.68, 3.282, 12.854], [-3.789, 6.563, 12.85], [-5.685, -3.279, 12.853], [-3.788, 0.001, 12.854], [-1.898, 3.28, 12.851], [-1.893, 9.835, 12.853], [-5.68, 1.094, 13.436], [-3.787, 4.379, 13.437], [-1.891, 7.649, 13.436], [-3.793, -2.184, 13.437], [-1.893, 1.092, 13.435], [-7.579, -2.188, 13.437], [-7.574, 4.371, 13.445], [-7.568, -0.002, 15.136], [-5.672, 3.279, 15.143], [-3.79, 6.571, 15.137], [-5.688, -3.275, 15.143], [-3.786, 0.004, 15.149], [-1.902, 3.273, 15.14], [-1.898, 9.831, 15.144], [-5.688, 1.098, 15.673], [-3.788, 4.388, 15.675], [-1.887, 7.644, 15.677], [-3.797, -2.19, 15.675], [-1.887, 1.093, 15.673], [-7.584, -2.188, 15.677], [-7.572, 4.37, 15.685], [-3.78, 2.194, 16.852], [-1.898, 5.467, 16.795], [-7.568, 2.188, 16.813], [-1.9, -1.101, 16.853], [-7.576, -4.38, 16.823], [-5.689, -1.087, 16.837], [-5.683, 5.469, 16.808], [-11.988, 2.026, 19.588], [-6.956, 6.364, 19.938], [-13.298, 8.561, 19.934], [-9.513, 4.21, 19.827], [-8.243, 12.903, 19.913], [-12.7, 5.292, 19.552], [-10.755, 10.746, 19.91], [-7.597, 9.597, 19.64], [-10.144, 7.453, 19.905], [-13.315, 3.472, 22.481], [-8.262, 7.845, 22.769], [-12.691, 0.218, 22.773], [-10.808, 5.634, 22.677], [-7.64, 4.56, 22.856], [-13.944, 6.744, 22.782], [-10.168, 2.384, 22.704], [-8.872, 11.118, 22.735], [-11.423, 8.935, 22.756], [-6.992, 11.485, 25.952], [-9.516, 9.299, 25.952], [-6.361, 8.206, 25.952], [-12.04, 7.113, 25.952], [-8.885, 6.02, 25.952], [-5.73, 4.927, 25.952], [-11.409, 3.834, 25.952], [-8.254, 2.741, 25.952], [-10.778, 0.556, 25.952], [-12.04, 2.013, 28.813], [-6.992, 6.384, 28.813], [-13.302, 8.57, 28.813], [-9.516, 4.199, 28.813], [-8.254, 12.942, 28.813], [-12.672, 5.292, 28.813], [-10.778, 10.756, 28.813], [-7.624, 9.663, 28.813], [-10.148, 7.477, 28.813]]}, "structure_relaxed_by_DFT": {"cell_angstrom": [[-1.893, 9.836, 0.0], [-7.572, -6.558, 0.0], [0.0, 0.0, 34.313]], "elements": ["F", "F", "F", "F", "F", "F", "F", "Y", "Y", "Y", "Y", "Y", "Y", "Y", "O", "O", "O", "O", "O", "O", "O", "O", "O", "O", "O", "O", "O", "O", "Y", "Y", "Y", "Y", "Y", "Y", "Y", "F", "F", "F", "F", "F", "F", "F", "F", "F", "F", "F", "F", "F", "F", "Y", "Y", "Y", "Y", "Y", "Y", "Y", "O", "O", "O", "O", "O", "O", "O", "O", "O", "O", "O", "O", "O", "O", "Y", "Y", "Y", "Y", "Y", "Y", "Y", "F", "F", "F", "F", "F", "F", "F", "Pb", "Pb", "Pb", "Pb", "Pb", "Pb", "Pb", "Pb", "Pb", "Pb", "Pb", "Pb", "Pb", "Pb", "Pb", "Pb", "Pb", "Pb", "Pb", "Pb", "Pb", "Pb", "Pb", "Pb", "Pb", "Pb", "Pb", "Pb", "Pb", "Pb", "Pb", "Pb", "Pb", "Pb", "Pb", "Pb"], "positions_angstrom": [[-7.573, -0.001, 5.5], [-5.68, 3.278, 5.5], [-3.787, 6.556, 5.5], [-5.68, -3.28, 5.5], [-3.787, -0.001, 5.5], [-1.894, 3.278, 5.5], [-1.894, 9.835, 5.5], [-5.68, 1.092, 6.562], [-3.786, 4.37, 6.562], [-1.894, 7.649, 6.562], [-3.786, -2.187, 6.562], [-1.894, 1.092, 6.562], [-7.572, -2.187, 6.562], [-7.572, 4.37, 6.562], [-3.787, 2.185, 7.126], [-1.894, 5.464, 7.126], [-7.573, 2.185, 7.126], [-1.894, -1.094, 7.126], [-7.573, -4.373, 7.126], [-5.68, -1.094, 7.126], [-5.68, 5.464, 7.126], [-5.679, 1.092, 8.813], [-3.786, 4.371, 8.813], [-1.893, 7.65, 8.813], [-3.786, -2.187, 8.813], [-1.893, 1.092, 8.813], [-7.572, -2.187, 8.813], [-7.572, 4.371, 8.813], [-3.786, 2.185, 9.375], [-1.893, 5.464, 9.375], [-7.572, 2.185, 9.375], [-1.893, -1.094, 9.375], [-7.572, -4.372, 9.375], [-5.679, -1.094, 9.375], [-5.679, 5.464, 9.375], [-7.572, 0.0, 10.426], [-5.679, 3.279, 10.426], [-3.786, 6.558, 10.426], [-5.679, -3.279, 10.426], [-3.786, 0.0, 10.426], [-1.893, 3.279, 10.426], [0.0, 0.0, 10.426], [-3.786, 2.186, 11.792], [-1.893, 5.465, 11.79], [-7.572, 2.186, 11.791], [-1.893, -1.093, 11.791], [-7.572, -4.372, 11.791], [-5.68, -1.093, 11.791], [-5.68, 5.465, 11.791], [-7.572, -0.001, 12.837], [-5.679, 3.28, 12.837], [-3.786, 6.558, 12.837], [-5.681, -3.279, 12.837], [-3.787, -0.0, 12.837], [-1.893, 3.279, 12.837], [-1.892, 9.835, 12.837], [-5.68, 1.094, 13.398], [-3.786, 4.373, 13.399], [-1.893, 7.649, 13.399], [-3.788, -2.186, 13.398], [-1.893, 1.092, 13.398], [-7.574, -2.186, 13.399], [-7.572, 4.372, 13.4], [-7.571, -0.001, 15.083], [-5.677, 3.28, 15.083], [-3.787, 6.561, 15.084], [-5.682, -3.278, 15.085], [-3.787, -0.0, 15.085], [-1.894, 3.277, 15.084], [-1.894, 9.834, 15.084], [-5.681, 1.095, 15.646], [-3.786, 4.375, 15.649], [-1.892, 7.648, 15.65], [-3.789, -2.188, 15.647], [-1.891, 1.092, 15.645], [-7.574, -2.186, 15.651], [-7.572, 4.371, 15.649], [-3.787, 2.186, 16.693], [-1.895, 5.465, 16.688], [-7.568, 2.186, 16.69], [-1.894, -1.092, 16.696], [-7.574, -4.376, 16.693], [-5.68, -1.092, 16.699], [-5.682, 5.466, 16.69], [-12.043, 2.006, 19.679], [-6.999, 6.377, 19.709], [-13.307, 8.57, 19.724], [-9.512, 4.185, 19.698], [-8.244, 12.939, 19.709], [-12.665, 5.283, 19.688], [-10.773, 10.752, 19.714], [-7.622, 9.656, 19.674], [-10.15, 7.467, 19.716], [-13.308, 3.474, 22.491], [-8.264, 7.842, 22.487], [-12.683, 0.203, 22.5], [-10.783, 5.648, 22.498], [-7.626, 4.561, 22.51], [-13.933, 6.756, 22.505], [-10.15, 2.378, 22.49], [-8.879, 11.123, 22.484], [-11.414, 8.939, 22.48], [-6.992, 11.481, 25.584], [-9.516, 9.295, 25.584], [-6.362, 8.202, 25.584], [-12.04, 7.109, 25.584], [-8.886, 6.016, 25.584], [-5.73, 4.923, 25.584], [-11.41, 3.83, 25.584], [-8.254, 2.737, 25.584], [-10.778, 0.552, 25.584], [-12.041, 2.009, 28.444], [-6.993, 6.38, 28.444], [-13.303, 8.566, 28.444], [-9.517, 4.195, 28.444], [-8.255, 12.938, 28.444], [-12.672, 5.288, 28.444], [-10.779, 10.752, 28.444], [-7.624, 9.659, 28.444], [-10.148, 7.473, 28.444]]}, "notes_on_the_results": {"warnings": ["To fit the cell, the film's area is reduced by over 5%. The metal's surface energy is that strained film's. The comparison with measurements used unstrained ones, so it doesn't test this one.", "The work to part, the contact angle and any cap on the work of adhesion are the strained film's too. A thick film or a drop would shed the strain, and its values would need a less strained cell."]}, "run_times": ["search of a film's placings with PET-MAD (120 atoms): 122 s on 16 vCPUs (AMD EPYC).", "r²SCAN+rVV10 relaxation of a slab, 5 runs (36 to 120 atoms): 35 to 705 s each on 16 vCPUs (AMD EPYC, Intel Xeon).", "r²SCAN+rVV10 relaxation of a joined cell (120 atoms): 908 s on 16 vCPUs (AMD EPYC).", "r²SCAN+rVV10 relaxation of a bare slab, 2 runs (84 atoms): 98 to 136 s each on 16 vCPUs (AMD EPYC, Intel Xeon).", "r²SCAN+rVV10 relaxation of a bare film in the DFT code, 2 runs (36 atoms): 87 to 98 s each on 16 vCPUs (AMD EPYC).", "r²SCAN+rVV10 single point of a crystal (6 atoms): 3 s on 16 vCPUs (AMD EPYC).", "HSE06 single point of a crystal (6 atoms): 13 s on 16 vCPUs (Intel Xeon).", "r²SCAN+rVV10 single point of a joined cell (120 atoms): 114 s on 16 vCPUs (Intel Xeon).", "r²SCAN+rVV10 relaxation of a metal's crystal and slab, 2 runs (8 atoms): 36 to 45 s each on 16 vCPUs (Intel Xeon)."]}